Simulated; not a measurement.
{"formula": "La2YZnS5", "space_group": "Cmc2_1", "property": "relaxed structure and formation energy", "method": {"name": "r²SCAN", "program": "dft", "known_error": "On compounds other than oxides and halides in our tests, it missed measured formation enthalpies by 0.06 eV per atom and volumes by 1.6% on average. Its competing phases and elements may have used any of our builds. Put on one zero, their energies agreed within 0.13 meV per atom in nine of ten, but about one magnetic run in fifty ended in another state."}, "notes": ["The hull is built from a list of measured and predicted phases of these elements, in the same method. Most of those were relaxed by a learned potential and then loosely by DFT, which in a few left the potential's cell as it was.", "In our tests the cohesive energies of 22 transition metals missed by 0.4 eV per atom on average, and a compound carries its elements' errors in proportion.", "The states at the Fermi level are averaged over about 0.1 eV.", "A label such as La1 counts that element's sites, in the structure's order.", "Our list of phases has no other structure of this formula, so none was compared."], "values": {"formation_energy_eV_per_atom": -2.126, "energy_above_hull_meV_per_atom": 61, "cohesive_energy_eV_per_atom": 5.26, "band_gap_eV": 0.0, "states_at_fermi_level_per_eV_per_atom": 0.17, "unenhanced_sommerfeld_coefficient_mJ_per_K2_per_mol_of_atoms": 0.41, "density_g_per_cm3": 4.85, "volume_Å3_per_atom": 22.53, "magnetic_order": "none", "dimensions_of_bonding": 3, "is_polar": true, "nearest_neighbours_Å": {"Zn–S": 2.27, "Y–S": 2.69, "La–S": 2.97}, "neighbours": {"La1": "8 S at 2.97 to 3.14 Å", "La2": "8 S (7 at 2.97 to 3.18 and 1 at 3.72 Å) [1 more S at 3.94 Å]", "Y": "6 S (1 at 2.69, 3 at 2.73 and 2 at 2.76 Å) [YS₆ octahedron]", "Zn": "4 S (1 at 2.27, 2 at 2.31 and 1 at 2.49 Å) [ZnS₄ tetrahedron, angles 93 to 117°]", "S1": "2 Zn at 2.31 Å (117° apart), 1 Y at 2.73 Å and 2 La at 3.14 and 3.72 Å", "S2": "2 Y at 2.73 Å and 3 La (2 at 2.98 and 1 at 3.04 Å)", "S3": "1 Zn at 2.49 Å, 2 Y at 2.76 Å and 3 La (2 at 3.12 and 1 at 3.18 Å)", "S4": "1 Y at 2.69 Å and 4 La at 2.97 Å", "S5": "1 Zn at 2.27 Å and 4 La (2 at 2.97 and 2 at 3.03 Å)"}, "shortest_distances_of_other_pairs_Å": {"Y–Zn": 3.34, "La–Zn": 3.8, "La–Y": 3.89, "La–La": 3.93, "Y–Y": 3.93, "Zn–Zn": 3.93}, "lowest_mixture_of_other_formulas": [{"formula": "La10Y9S27", "space_group": "C2/m", "share_of_atoms": 0.568, "formation_energy_eV_per_atom": -2.5, "structure_is_by_analogy": true}, {"formula": "La2S3", "space_group": "Pnma", "share_of_atoms": 0.24, "formation_energy_eV_per_atom": -2.517, "structure_is_from": "the Materials Project"}, {"formula": "ZnS", "space_group": "F-43m", "share_of_atoms": 0.156, "formation_energy_eV_per_atom": -0.982, "structure_is_from": "the Materials Project"}, {"formula": "LaZn13", "space_group": "Fm-3c", "share_of_atoms": 0.036, "formation_energy_eV_per_atom": -0.249, "structure_is_from": "the Materials Project"}], "energy_above_that_mixture_meV_per_atom": 61}, "structure": {"cell": {"a": 3.935, "b": 16.959, "c": 12.153}, "sites": [["La", "4a", 0, 0.1163, 0], ["La", "4a", 0, 0.1299, 0.3587], ["Y", "4a", 0, 0.1938, 0.6661], ["Zn", "4a", 0, 0.4533, 0.251], ["S", "4a", 0, 0.0329, 0.6534], ["S", "4a", 0, 0.2955, 0.0109], ["S", "4a", 0, 0.3161, 0.3249], ["S", "4a", 0, 0.3525, 0.6775], ["S", "4a", 0, 0.4928, 0.9219]], "relaxed_in": "r²SCAN", "before_relaxation": {"source": "a calculated one from the Alexandria database", "space_group": "Cmc2_1", "cell": {"a": 3.934, "b": 17.024, "c": 12.129}, "sites": [["La", "4a", 0, 0.1164, 0], ["La", "4a", 0, 0.1297, 0.3608], ["Y", "4a", 0, 0.1949, 0.6675], ["Zn", "4a", 0, 0.4534, 0.249], ["S", "4a", 0, 0.0346, 0.6484], ["S", "4a", 0, 0.2948, 0.0108], ["S", "4a", 0, 0.3157, 0.3273], ["S", "4a", 0, 0.3536, 0.6785], ["S", "4a", 0, 0.493, 0.9219]]}}, "notes_on_the_results": {"notes": ["DFT reaches this structure both by itself and after a learned potential has taken the relaxation's first steps. No distortion of lower symmetry was looked for, except any that an order of spins or orbitals brings, so the crystal may be unstable against one.", "Through its 8 S, La1 shares faces with 3 La, edges with 3 La, 3 Y and 2 Zn, and corners with 4 La, 3 Y and 2 Zn. Through its 8 S, La2 shares faces with 3 La, edges with 3 La, 3 Y and 2 Zn, and corners with 4 La, 3 Y and 1 Zn. Through its 6 S, Y shares edges with 6 La, 2 Y and 2 Zn, and corners with 6 La. Through its 4 S, Zn shares edges with 4 La and 2 Y, and corners with 3 La and 2 Zn (Zn–S–Zn 117°).", "The formation energy is relative to double hcp La, hcp Y (ferromagnetic in r²SCAN, unlike the real metal; the moments lower that metal by about 40 meV per Y atom), hcp Zn and orthorhombic S₈.", "No lower state came from starting with parallel spins.", "Its electrons could fill whole bands, but these overlap the next by at least 1.47 eV."]}, "run_times": {"relaxation_and_ground_state": ["The learned potential PET-MAD, first guess at the structure, which DFT may not use (18 atoms): 11 s on 4 vCPUs (Intel Xeon).", "r²SCAN single point, 3 runs (18 atoms): from 28 s (120 k-points, light settings) to 38 s (24 k-points, spin-polarised) on 4 vCPUs (AMD EPYC), summing to 1.7 min.", "r²SCAN single point, 3 runs (18 atoms): from 18 s (120 k-points, spin-polarised, light settings) to 21 s (240 k-points) on 16 vCPUs (AMD EPYC), summing to 60 s.", "r²SCAN relaxation, 2 runs (18 atoms): 15 s (40 k-points, 5 steps) and 34 s (120 k-points, 7 steps) on 16 vCPUs (AMD EPYC).", "r²SCAN single point with band energies (18 atoms, 120 k-points, bands at 133 k-points): 38 s on 16 vCPUs (AMD EPYC).", "Together these used 47 vCPU-minutes."]}}